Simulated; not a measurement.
{"series": "exchange with a surface group, as the face changes (reaction: AsH₃(g) + Cl* → AsH₂* + HCl(g); crystal: Ge; cover of the other sites: Cl; at a surface Ge atom)", "what_changes": "the face", "about": "These values are gathered from the members' own records, and the series may have further members that aren't given here. A pair of members is compared in the methods that have both. The methods disagree on it if two put it in opposite orders, each by more than any stated margin, and it's otherwise too close to tell if one is within that margin. Signs are counted likewise. A percentage is null where the mean size is within the margin. Agreement between methods doesn't show that they're right.", "quantities": [{"quantity": "the barrier from the lowest earlier minimum on the surface to the saddle, in eV", "methods_and_checks": [{"for": ["(001)-2×1"], "about": "Plane-wave PAW DFT on slabs in the DFT code, with no zero-point terms. A learned potential proposed the structures, r²SCAN+rVV10 converged them, and any other method is a single point on those. This sort of step hasn't been checked against measurements. Where 17 of our saddles' energies from the gas were set against experiments, mostly for small molecules on silicon and metals, r²SCAN+rVV10 was off by 0.38 eV on average (70% of their mean size), and too low in 16. On the same structures the error was 0.30 eV (55%) in rev-vdW-DF2, 0.28 eV (51%) in RPBE. RPBE has no dispersion term, so can put a state that dispersion binds, as it does a large adsorbed molecule, far too high. The methods' agreement is therefore also counted without it."}, {"for": ["(110)", "(111)"], "about": "Plane-wave PAW DFT on slabs in the DFT code, with no zero-point terms. A learned potential proposed the structures, r²SCAN+rVV10 converged them, and any other method is a single point on those. This sort of step hasn't been checked against measurements. Where 17 of our saddles' energies from the gas were set against experiments, mostly for small molecules on silicon and metals, r²SCAN+rVV10 was off by 0.38 eV on average (70% of their mean size), and too low in 16. On the same structures the error was 0.30 eV (55%) in rev-vdW-DF2, 0.28 eV (51%) in RPBE. RPBE has no dispersion term, so can put a state that dispersion binds, as it does a large adsorbed molecule, far too high. The methods' agreement is therefore also counted without it. A value “on a cluster” is a hybrid's on the slab, corrected to the named method on a cluster that is cut from it, and so isn't independent of that hybrid's."}], "members": [{"member": "(001)-2×1", "note": "Only a later part of the step has a saddle."}, {"member": "(110)", "r²SCAN+rVV10": 2.1, "CCSD(T) on a cluster": 2.26, "HSE06-D3(BJ)": 2.02, "rev-vdW-DF2": 1.96, "RPBE": 2.78, "ωB97M-V": 2.31}, {"member": "(111)", "r²SCAN+rVV10": 1.49, "CCSD(T) on a cluster": 1.66, "HSE06-D3(BJ)": 1.41, "rev-vdW-DF2": 1.48, "RPBE": 2.39, "ωB97M-V on a cluster": 1.68}], "agreement": {"margin": 0.03, "all methods but CCSD(T) on a cluster and RPBE and ωB97M-V on a cluster": {"on_each_member's_sign": {"agree": 2, "disagree": 0}, "on_each_pair's_order": {"agree": 1, "disagree": 0}}, "all methods": {"on_each_member's_sign": {"agree": 2, "disagree": 0}, "on_each_pair's_order": {"agree": 1, "disagree": 0}}, "HSE06-D3(BJ) against r²SCAN+rVV10": {"on_each_member's_sign": {"agree": 2, "disagree": 0}, "on_each_pair's_order": {"agree": 1, "disagree": 0}, "mean_difference": -0.08, "mean_absolute_difference_as_percent_of_the_mean_size": 4.5, "mean_absolute_difference_in_changes_between_members_as_percent_of_their_mean_size": 0.0}, "rev-vdW-DF2 against r²SCAN+rVV10": {"on_each_member's_sign": {"agree": 2, "disagree": 0}, "on_each_pair's_order": {"agree": 1, "disagree": 0}, "mean_difference": -0.075, "mean_absolute_difference_as_percent_of_the_mean_size": 4.2, "mean_absolute_difference_in_changes_between_members_as_percent_of_their_mean_size": 21.3}, "CCSD(T) on a cluster against r²SCAN+rVV10": {"on_each_member's_sign": {"agree": 2, "disagree": 0}, "on_each_pair's_order": {"agree": 1, "disagree": 0}, "mean_difference": 0.165, "mean_absolute_difference_as_percent_of_the_mean_size": 9.2, "mean_absolute_difference_in_changes_between_members_as_percent_of_their_mean_size": 1.6}, "RPBE against r²SCAN+rVV10": {"on_each_member's_sign": {"agree": 2, "disagree": 0}, "on_each_pair's_order": {"agree": 1, "disagree": 0}, "mean_difference": 0.79, "mean_absolute_difference_as_percent_of_the_mean_size": 44.0, "mean_absolute_difference_in_changes_between_members_as_percent_of_their_mean_size": 36.1}}}, {"quantity": "the largest rise on the whole way from the reactants to the products, any desorption included, in eV", "methods_and_checks": [{"for": ["(001)-2×1"], "about": "Plane-wave PAW DFT on slabs in the DFT code, with no zero-point terms. A learned potential proposed the structures, r²SCAN+rVV10 converged them, and any other method is a single point on those. This sort of step hasn't been checked against measurements. Where 17 of our saddles' energies from the gas were set against experiments, mostly for small molecules on silicon and metals, r²SCAN+rVV10 was off by 0.38 eV on average (70% of their mean size), and too low in 16. On the same structures the error was 0.30 eV (55%) in rev-vdW-DF2, 0.28 eV (51%) in RPBE. RPBE has no dispersion term, so can put a state that dispersion binds, as it does a large adsorbed molecule, far too high. The methods' agreement is therefore also counted without it."}, {"for": ["(110)", "(111)"], "about": "Plane-wave PAW DFT on slabs in the DFT code, with no zero-point terms. A learned potential proposed the structures, r²SCAN+rVV10 converged them, and any other method is a single point on those. This sort of step hasn't been checked against measurements. Where 17 of our saddles' energies from the gas were set against experiments, mostly for small molecules on silicon and metals, r²SCAN+rVV10 was off by 0.38 eV on average (70% of their mean size), and too low in 16. On the same structures the error was 0.30 eV (55%) in rev-vdW-DF2, 0.28 eV (51%) in RPBE. RPBE has no dispersion term, so can put a state that dispersion binds, as it does a large adsorbed molecule, far too high. The methods' agreement is therefore also counted without it. A value “on a cluster” is a hybrid's on the slab, corrected to the named method on a cluster that is cut from it, and so isn't independent of that hybrid's."}], "members": [{"member": "(001)-2×1", "note": "Only a later part of the step has a saddle."}, {"member": "(110)", "r²SCAN+rVV10": 2.1, "CCSD(T) on a cluster": 2.26, "HSE06-D3(BJ)": 2.02, "rev-vdW-DF2": 1.96, "RPBE": 2.84, "ωB97M-V": 2.31}, {"member": "(111)", "r²SCAN+rVV10": 1.49, "CCSD(T) on a cluster": 1.66, "HSE06-D3(BJ)": 1.41, "rev-vdW-DF2": 1.48, "RPBE": 2.45, "ωB97M-V on a cluster": 1.68}], "agreement": {"margin": 0.03, "all methods but CCSD(T) on a cluster and RPBE and ωB97M-V on a cluster": {"on_each_member's_sign": {"agree": 2, "disagree": 0}, "on_each_pair's_order": {"agree": 1, "disagree": 0}}, "all methods": {"on_each_member's_sign": {"agree": 2, "disagree": 0}, "on_each_pair's_order": {"agree": 1, "disagree": 0}}, "HSE06-D3(BJ) against r²SCAN+rVV10": {"on_each_member's_sign": {"agree": 2, "disagree": 0}, "on_each_pair's_order": {"agree": 1, "disagree": 0}, "mean_difference": -0.08, "mean_absolute_difference_as_percent_of_the_mean_size": 4.5, "mean_absolute_difference_in_changes_between_members_as_percent_of_their_mean_size": 0.0}, "rev-vdW-DF2 against r²SCAN+rVV10": {"on_each_member's_sign": {"agree": 2, "disagree": 0}, "on_each_pair's_order": {"agree": 1, "disagree": 0}, "mean_difference": -0.075, "mean_absolute_difference_as_percent_of_the_mean_size": 4.2, "mean_absolute_difference_in_changes_between_members_as_percent_of_their_mean_size": 21.3}, "CCSD(T) on a cluster against r²SCAN+rVV10": {"on_each_member's_sign": {"agree": 2, "disagree": 0}, "on_each_pair's_order": {"agree": 1, "disagree": 0}, "mean_difference": 0.165, "mean_absolute_difference_as_percent_of_the_mean_size": 9.2, "mean_absolute_difference_in_changes_between_members_as_percent_of_their_mean_size": 1.6}, "RPBE against r²SCAN+rVV10": {"on_each_member's_sign": {"agree": 2, "disagree": 0}, "on_each_pair's_order": {"agree": 1, "disagree": 0}, "mean_difference": 0.85, "mean_absolute_difference_as_percent_of_the_mean_size": 47.4, "mean_absolute_difference_in_changes_between_members_as_percent_of_their_mean_size": 36.1}}}, {"quantity": "the saddle's energy from the gas, in eV", "methods_and_checks": [{"for": ["(001)-2×1"], "about": "Plane-wave PAW DFT on slabs in the DFT code, with no zero-point terms. A learned potential proposed the structures, r²SCAN+rVV10 converged them, and any other method is a single point on those. This sort of step hasn't been checked against measurements. Where 17 of our saddles' energies from the gas were set against experiments, mostly for small molecules on silicon and metals, r²SCAN+rVV10 was off by 0.38 eV on average (70% of their mean size), and too low in 16. On the same structures the error was 0.30 eV (55%) in rev-vdW-DF2, 0.28 eV (51%) in RPBE. RPBE has no dispersion term, so can put a state that dispersion binds, as it does a large adsorbed molecule, far too high. The methods' agreement is therefore also counted without it."}, {"for": ["(110)", "(111)"], "about": "Plane-wave PAW DFT on slabs in the DFT code, with no zero-point terms. A learned potential proposed the structures, r²SCAN+rVV10 converged them, and any other method is a single point on those. This sort of step hasn't been checked against measurements. Where 17 of our saddles' energies from the gas were set against experiments, mostly for small molecules on silicon and metals, r²SCAN+rVV10 was off by 0.38 eV on average (70% of their mean size), and too low in 16. On the same structures the error was 0.30 eV (55%) in rev-vdW-DF2, 0.28 eV (51%) in RPBE. RPBE has no dispersion term, so can put a state that dispersion binds, as it does a large adsorbed molecule, far too high. The methods' agreement is therefore also counted without it. A value “on a cluster” is a hybrid's on the slab, corrected to the named method on a cluster that is cut from it, and so isn't independent of that hybrid's."}], "members": [{"member": "(001)-2×1", "note": "Only a later part of the step has a saddle."}, {"member": "(110)", "r²SCAN+rVV10": 1.88, "CCSD(T) on a cluster": 2.04, "HSE06-D3(BJ)": 1.82, "rev-vdW-DF2": 1.69, "RPBE": 2.84, "ωB97M-V": 2.09}, {"member": "(111)", "r²SCAN+rVV10": 1.39, "CCSD(T) on a cluster": 1.51, "HSE06-D3(BJ)": 1.25, "rev-vdW-DF2": 1.38, "RPBE": 2.45, "ωB97M-V on a cluster": 1.53}], "agreement": {"margin": 0.03, "all methods but CCSD(T) on a cluster and RPBE and ωB97M-V on a cluster": {"on_each_member's_sign": {"agree": 2, "disagree": 0}, "on_each_pair's_order": {"agree": 1, "disagree": 0}}, "all methods": {"on_each_member's_sign": {"agree": 2, "disagree": 0}, "on_each_pair's_order": {"agree": 1, "disagree": 0}}, "HSE06-D3(BJ) against r²SCAN+rVV10": {"on_each_member's_sign": {"agree": 2, "disagree": 0}, "on_each_pair's_order": {"agree": 1, "disagree": 0}, "mean_difference": -0.1, "mean_absolute_difference_as_percent_of_the_mean_size": 6.1, "mean_absolute_difference_in_changes_between_members_as_percent_of_their_mean_size": 16.3}, "rev-vdW-DF2 against r²SCAN+rVV10": {"on_each_member's_sign": {"agree": 2, "disagree": 0}, "on_each_pair's_order": {"agree": 1, "disagree": 0}, "mean_difference": -0.1, "mean_absolute_difference_as_percent_of_the_mean_size": 6.1, "mean_absolute_difference_in_changes_between_members_as_percent_of_their_mean_size": 36.7}, "CCSD(T) on a cluster against r²SCAN+rVV10": {"on_each_member's_sign": {"agree": 2, "disagree": 0}, "on_each_pair's_order": {"agree": 1, "disagree": 0}, "mean_difference": 0.14, "mean_absolute_difference_as_percent_of_the_mean_size": 8.6, "mean_absolute_difference_in_changes_between_members_as_percent_of_their_mean_size": 8.2}, "RPBE against r²SCAN+rVV10": {"on_each_member's_sign": {"agree": 2, "disagree": 0}, "on_each_pair's_order": {"agree": 1, "disagree": 0}, "mean_difference": 1.01, "mean_absolute_difference_as_percent_of_the_mean_size": 61.8, "mean_absolute_difference_in_changes_between_members_as_percent_of_their_mean_size": 20.4}}}, {"quantity": "the adsorption energy, in eV", "methods_and_checks": [{"for": ["(001)-2×1"], "about": "Plane-wave PAW DFT on slabs in the DFT code, with no zero-point terms. A learned potential proposed the structures, r²SCAN+rVV10 converged them, and any other method is a single point on those. This sort of step hasn't been checked against measurements. Where 17 of our saddles' energies from the gas were set against experiments, mostly for small molecules on silicon and metals, r²SCAN+rVV10 was off by 0.38 eV on average (70% of their mean size), and too low in 16. On the same structures the error was 0.30 eV (55%) in rev-vdW-DF2, 0.28 eV (51%) in RPBE. RPBE has no dispersion term, so can put a state that dispersion binds, as it does a large adsorbed molecule, far too high. The methods' agreement is therefore also counted without it."}, {"for": ["(110)", "(111)"], "about": "Plane-wave PAW DFT on slabs in the DFT code, with no zero-point terms. A learned potential proposed the structures, r²SCAN+rVV10 converged them, and any other method is a single point on those. This sort of step hasn't been checked against measurements. Where 17 of our saddles' energies from the gas were set against experiments, mostly for small molecules on silicon and metals, r²SCAN+rVV10 was off by 0.38 eV on average (70% of their mean size), and too low in 16. On the same structures the error was 0.30 eV (55%) in rev-vdW-DF2, 0.28 eV (51%) in RPBE. RPBE has no dispersion term, so can put a state that dispersion binds, as it does a large adsorbed molecule, far too high. The methods' agreement is therefore also counted without it. A value “on a cluster” is a hybrid's on the slab, corrected to the named method on a cluster that is cut from it, and so isn't independent of that hybrid's."}], "members": [{"member": "(001)-2×1", "note": "Its own record lists a doubt. Its path starts with one bond already parted, for which no saddle was located.", "r²SCAN+rVV10": -0.14, "HSE06-D3(BJ)": -0.2, "rev-vdW-DF2": -0.13, "RPBE": 0.11, "ωB97M-V": -0.16}, {"member": "(110)", "r²SCAN+rVV10": -0.21, "CCSD(T) on a cluster": -0.22, "HSE06-D3(BJ)": -0.2, "rev-vdW-DF2": -0.27, "RPBE": 0.06, "ωB97M-V": -0.22}, {"member": "(111)", "r²SCAN+rVV10": -0.1, "CCSD(T) on a cluster": -0.15, "HSE06-D3(BJ)": -0.16, "rev-vdW-DF2": -0.1, "RPBE": 0.06, "ωB97M-V on a cluster": -0.15}], "agreement": {"margin": 0.03, "all methods but RPBE and CCSD(T) on a cluster and ωB97M-V on a cluster": {"on_each_member's_sign": {"agree": 3, "disagree": 0}, "on_each_pair's_order": {"agree": 1, "disagree": 0, "too_close_to_tell": 2}}, "all methods": {"on_each_member's_sign": {"agree": 0, "disagree": 3}, "on_each_pair's_order": {"agree": 0, "disagree": 1, "too_close_to_tell": 2}}, "HSE06-D3(BJ) against r²SCAN+rVV10": {"on_each_member's_sign": {"agree": 3, "disagree": 0}, "on_each_pair's_order": {"agree": 2, "disagree": 0, "too_close_to_tell": 1}, "mean_difference": -0.0367, "mean_absolute_difference_as_percent_of_the_mean_size": 28.9, "mean_absolute_difference_in_changes_between_members_as_percent_of_their_mean_size": 63.6}, "rev-vdW-DF2 against r²SCAN+rVV10": {"on_each_member's_sign": {"agree": 3, "disagree": 0}, "on_each_pair's_order": {"agree": 2, "disagree": 0, "too_close_to_tell": 1}, "mean_difference": -0.0167, "mean_absolute_difference_as_percent_of_the_mean_size": 15.6, "mean_absolute_difference_in_changes_between_members_as_percent_of_their_mean_size": 63.6}, "ωB97M-V against r²SCAN+rVV10": {"on_each_member's_sign": {"agree": 2, "disagree": 0}, "on_each_pair's_order": {"agree": 1, "disagree": 0}, "mean_difference": -0.015, "mean_absolute_difference_as_percent_of_the_mean_size": 8.6, "mean_absolute_difference_in_changes_between_members_as_percent_of_their_mean_size": 14.3}, "RPBE against r²SCAN+rVV10": {"on_each_member's_sign": {"agree": 0, "disagree": 3}, "on_each_pair's_order": {"agree": 1, "disagree": 1, "too_close_to_tell": 1}, "mean_difference": 0.227, "mean_absolute_difference_as_percent_of_the_mean_size": 151.1, "mean_absolute_difference_in_changes_between_members_as_percent_of_their_mean_size": 100.0}, "CCSD(T) on a cluster against r²SCAN+rVV10": {"on_each_member's_sign": {"agree": 2, "disagree": 0}, "on_each_pair's_order": {"agree": 1, "disagree": 0}, "mean_difference": -0.03, "mean_absolute_difference_as_percent_of_the_mean_size": 19.4, "mean_absolute_difference_in_changes_between_members_as_percent_of_their_mean_size": 36.4}}}, {"quantity": "the reaction energy, in eV", "methods_and_checks": [{"for": ["(001)-2×1"], "about": "Plane-wave PAW DFT on slabs in the DFT code, with no zero-point terms. A learned potential proposed the structures, r²SCAN+rVV10 converged them, and any other method is a single point on those. This sort of step hasn't been checked against measurements. Where 17 of our saddles' energies from the gas were set against experiments, mostly for small molecules on silicon and metals, r²SCAN+rVV10 was off by 0.38 eV on average (70% of their mean size), and too low in 16. On the same structures the error was 0.30 eV (55%) in rev-vdW-DF2, 0.28 eV (51%) in RPBE. RPBE has no dispersion term, so can put a state that dispersion binds, as it does a large adsorbed molecule, far too high. The methods' agreement is therefore also counted without it."}, {"for": ["(110)", "(111)"], "about": "Plane-wave PAW DFT on slabs in the DFT code, with no zero-point terms. A learned potential proposed the structures, r²SCAN+rVV10 converged them, and any other method is a single point on those. This sort of step hasn't been checked against measurements. Where 17 of our saddles' energies from the gas were set against experiments, mostly for small molecules on silicon and metals, r²SCAN+rVV10 was off by 0.38 eV on average (70% of their mean size), and too low in 16. On the same structures the error was 0.30 eV (55%) in rev-vdW-DF2, 0.28 eV (51%) in RPBE. RPBE has no dispersion term, so can put a state that dispersion binds, as it does a large adsorbed molecule, far too high. The methods' agreement is therefore also counted without it. A value “on a cluster” is a hybrid's on the slab, corrected to the named method on a cluster that is cut from it, and so isn't independent of that hybrid's."}], "members": [{"member": "(001)-2×1", "note": "Its own record lists a doubt.", "r²SCAN+rVV10": -0.07, "HSE06-D3(BJ)": -0.22, "rev-vdW-DF2": -0.09, "RPBE": 0.04, "ωB97M-V": -0.13}, {"member": "(110)", "r²SCAN+rVV10": -0.16, "CCSD(T) on a cluster": -0.26, "HSE06-D3(BJ)": -0.23, "rev-vdW-DF2": -0.28, "RPBE": -0.01, "ωB97M-V": -0.21}, {"member": "(111)", "r²SCAN+rVV10": -0.07, "CCSD(T) on a cluster": -0.22, "HSE06-D3(BJ)": -0.24, "rev-vdW-DF2": -0.11, "RPBE": 0.08, "ωB97M-V on a cluster": -0.15}], "agreement": {"margin": 0.03, "all methods but RPBE and CCSD(T) on a cluster and ωB97M-V on a cluster": {"on_each_member's_sign": {"agree": 3, "disagree": 0}, "on_each_pair's_order": {"agree": 0, "disagree": 0, "too_close_to_tell": 3}}, "all methods": {"on_each_member's_sign": {"agree": 0, "disagree": 2, "too_close_to_tell": 1}, "on_each_pair's_order": {"agree": 0, "disagree": 0, "too_close_to_tell": 3}}, "HSE06-D3(BJ) against r²SCAN+rVV10": {"on_each_member's_sign": {"agree": 3, "disagree": 0}, "on_each_pair's_order": {"agree": 0, "disagree": 0, "too_close_to_tell": 3}, "mean_difference": -0.13, "mean_absolute_difference_as_percent_of_the_mean_size": 130.0, "mean_absolute_difference_in_changes_between_members_as_percent_of_their_mean_size": 111.1}, "rev-vdW-DF2 against r²SCAN+rVV10": {"on_each_member's_sign": {"agree": 3, "disagree": 0}, "on_each_pair's_order": {"agree": 2, "disagree": 0, "too_close_to_tell": 1}, "mean_difference": -0.06, "mean_absolute_difference_as_percent_of_the_mean_size": 60.0, "mean_absolute_difference_in_changes_between_members_as_percent_of_their_mean_size": 111.1}, "ωB97M-V against r²SCAN+rVV10": {"on_each_member's_sign": {"agree": 2, "disagree": 0}, "on_each_pair's_order": {"agree": 1, "disagree": 0}, "mean_difference": -0.055, "mean_absolute_difference_as_percent_of_the_mean_size": 47.8, "mean_absolute_difference_in_changes_between_members_as_percent_of_their_mean_size": 11.1}, "RPBE against r²SCAN+rVV10": {"on_each_member's_sign": {"agree": 0, "disagree": 2, "too_close_to_tell": 1}, "on_each_pair's_order": {"agree": 2, "disagree": 0, "too_close_to_tell": 1}, "mean_difference": 0.137, "mean_absolute_difference_as_percent_of_the_mean_size": 136.7, "mean_absolute_difference_in_changes_between_members_as_percent_of_their_mean_size": 44.4}, "CCSD(T) on a cluster against r²SCAN+rVV10": {"on_each_member's_sign": {"agree": 2, "disagree": 0}, "on_each_pair's_order": {"agree": 1, "disagree": 0}, "mean_difference": -0.125, "mean_absolute_difference_as_percent_of_the_mean_size": 108.7, "mean_absolute_difference_in_changes_between_members_as_percent_of_their_mean_size": 55.6}}}]}